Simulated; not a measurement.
{"formula": "Sr2Ga3", "space_group": "Fdd2", "property": "plasma frequency and Fermi velocity", "method": {"name": "r²SCAN", "program": "The DFT code and BoltzTraP2 26.3.1", "known_error": "In our tests on 28 metals, its plasma frequencies missed the measured ones by 13% in the median and were mostly too high, most of all in the magnets Fe and FeSn, at 1.7 and 2.6 times the measured."}, "notes": ["BoltzTraP2 interpolated the bands from 177 irreducible k-points. The sums over the Fermi surface are at 300 K, without spin–orbit coupling. The plasma frequency is Drude's, unscreened. All electrons are taken to have one mean free path λ, which isn't calculated. Correlations that make electrons heavier are left out."], "values": {"plasma_frequency_eV": 2.76, "rms_fermi_velocity_1e5_m_per_s": 3.76, "resistivity_times_mean_free_path_1e-16_ohm_m2": 28.2, "lowest_plasma_frequency_eV": 2.31, "highest_plasma_frequency_eV": 3.43, "resistivity_times_mean_free_path_along_best_axis_1e-16_ohm_m2": 20.2, "resistivity_times_mean_free_path_along_worst_axis_1e-16_ohm_m2": 39.0}, "structure": {"cell": {"a": 10.48, "b": 15.791, "c": 6.333}, "sites": [["Sr", "16b", 0.081, 0.1984, 0], ["Ga", "8a", 0, 0, 0.2338], ["Ga", "16b", 0.0785, 0.1247, 0.5091]], "relaxed_in": "r²SCAN", "starting_structure": "a calculated one from the Alexandria database"}, "ground_state": {"method": "r²SCAN", "program": "dft", "energy_above_hull_meV_per_atom": 98, "magnetic_order": "none"}, "notes_on_the_results": {"notes": ["The plasma frequency is 3.43 eV along a, 2.39 along c and 2.31 along b, with a root mean square of 2.76. On their own k-mesh, these sums have 0.54 states per eV and atom at the Fermi level.", "The resistivity times λ is 20.2 × 10⁻¹⁶ Ω m² along a, 31.8 along b and 39.0 along c, with a harmonic mean of 28.2.", "The remaining notes are on the crystal's structure and ground state.", "Another structure of this formula, one from Alexandria in space group Cmcm, lies 89 meV per atom below the crystal."]}, "run_times": {"this_property": ["r²SCAN single point with band energies, 3 runs (10 atoms, 192 k-points): from 10 s (bands at 66 k-points) to 39 s (bands at 320 k-points) on 16 vCPUs, summing to 86 s.", "BoltzTraP2, band interpolation and Boltzmann transport, 2 runs (10 atoms, 5 bands): 3 s (66 irreducible k-points) and 4 s (177 irreducible k-points) on 4 vCPUs (Intel Xeon).", "Together these used 23 vCPU-minutes."]}}